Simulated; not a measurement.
{"formula": "C15H10BBrF2N2", "space_group": "P-1", "property": "orbital make-up of the electronic states", "method": {"name": "r²SCAN+rVV10, with Löwdin's projections of the states", "program": "our DFT code", "known_error": "In our tests on 61 crystals, our DFT code and VASP agreed within 0.05 eV on a centre and 1 point on a share nine times in ten, but another choice of orbitals often changes a share by 10 to 60% of itself, and typically moves a centre by 0.1 eV, or by 0.3 for an early metal's d and 0.7 for a metal's p."}, "notes": ["Our DFT code projects the states on free atoms' orbitals, made orthogonal by Löwdin's method, and our own script averages over energy, so counts and shares are approximate.", "A shell's centre is the mean energy of the middle 80% of its filled states, over all its element's atoms, and its marks are the means around their 10% and 90% points. Its count includes its share of the bonds, so a formally empty shell has one too.", "Energies are from the valence-band top, and states are counted down to −12 eV. A shell may have gaps between its marks, so its centre is a mean and needn't be a level. Weight in a distant band can pull a mark far out, and the centre too.", "The shares of the highest filled and the lowest empty state are means over any states that are degenerate with them. Those within 0.3 eV can differ, since a flatter band nearby can outweigh that state.", "The rest of the states lies in shells that aren't named, such as most elements' outer s, or in no orbital, as between the atoms.", "These states are calculated without spin–orbit coupling, which would split Br 4p."], "caution": "Some of these results are doubtful; see the notes after them.", "values": {"filled_shells": {"C 2p": {"electrons_per_atom": 2.8, "centre_eV": -4.97, "lower_mark_eV": -9.6, "upper_mark_eV": -1.0}, "H 1s": {"electrons_per_atom": 0.7, "centre_eV": -6.37, "lower_mark_eV": -10.1, "upper_mark_eV": -3.8}, "B 2p": {"electrons_per_atom": 1.1, "centre_eV": -6.91, "lower_mark_eV": -9.6, "upper_mark_eV": -4.6}, "N 2p": {"electrons_per_atom": 3.5, "centre_eV": -5.57, "lower_mark_eV": -10.0, "upper_mark_eV": -1.2}, "Br 4p": {"electrons_per_atom": 5.0, "centre_eV": -2.65, "lower_mark_eV": -5.8, "upper_mark_eV": -1.1}, "F 2p": {"electrons_per_atom": 5.5, "centre_eV": -4.76, "lower_mark_eV": -7.4, "upper_mark_eV": -3.2}}, "shares_within_0.3_eV_of_the_valence_band_top_percent": {"C 2p": 97, "N 2p": 2, "the rest": 1}, "shares_within_0.3_eV_of_the_conduction_band_bottom_percent": {"C 2p": 88, "N 2p": 8, "Br 4p": 1, "F 2p": 1, "the rest": 2}, "shares_of_the_highest_filled_state_percent": {"C 2p": 96, "N 2p": 3, "the rest": 1}, "shares_of_the_lowest_empty_state_percent": {"C 2p": 86, "N 2p": 9, "Br 4p": 1, "B 2p": 1, "F 2p": 1, "the rest": 2}}, "structure": {"cell": {"a": 7.64, "b": 7.664, "c": 11.602, "alpha": 82.66, "beta": 76.3, "gamma": 75.48}, "sites": [["C", "2i", 0.0266, 0.4981, 0.2624], ["C", "2i", 0.0396, 0.3111, 0.0984], ["C", "2i", 0.0352, 0.0729, 0.6325], ["C", "2i", 0.0382, 0.3214, 0.7089], ["C", "2i", 0.047, 0.7621, 0.9696], ["C", "2i", 0.0644, 0.5773, 0.811], ["C", "2i", 0.1752, 0.3877, 0.3081], ["C", "2i", 0.177, 0.0257, 0.6956], ["C", "2i", 0.1802, 0.181, 0.7436], ["C", "2i", 0.2492, 0.1993, 0.3063], ["C", "2i", 0.2388, 0.7213, 0.948], ["C", "2i", 0.2579, 0.5398, 0.7909], ["C", "2i", 0.346, 0.6103, 0.8595], ["C", "2i", 0.371, 0.153, 0.3826], ["C", "2i", 0.3727, 0.3132, 0.4283], ["H", "2i", -0.0112, -0.0133, 0.5856], ["H", "2i", -0.0336, 0.8484, 0.0393], ["H", "2i", 0.1894, 0.2844, 0.0789], ["H", "2i", 0.2129, 0.1087, 0.257], ["H", "2i", 0.2648, 0.8929, 0.7038], ["H", "2i", 0.2731, 0.194, 0.7974], ["H", "2i", 0.3414, 0.4593, 0.7188], ["H", "2i", 0.4483, 0.0192, 0.4036], ["H", "2i", 0.451, 0.3327, 0.49], ["H", "2i", 0.4956, 0.5815, 0.8423], ["B", "2i", 0.2231, 0.6542, 0.4066], ["N", "2i", 0.0475, 0.7514, 0.3603], ["N", "2i", 0.2566, 0.4534, 0.3835], ["Br", "2i", 0.3565, 0.824, 0.0407], ["F", "2i", 0.2001, 0.6747, 0.5271], ["F", "2i", 0.3737, 0.7259, 0.3441]], "relaxed_in": "r²SCAN+rVV10", "starting_structure": "a measured one from the Crystallography Open Database"}, "ground_state": {"method": "r²SCAN+rVV10", "program": "our DFT code", "energy_above_hull_meV_per_atom": 249, "magnetic_order": "none"}, "notes_on_the_results": {"notes": ["What a shell has below the lowest energy that is counted, as in the 2s bands of N, O and F, is left out, so its count can be short. That limit may run through a band here, so the marks and centres of H 1s may depend on it.", "The remaining notes are on the crystal's structure and ground state.", "Its volume ends 8% smaller than in the measured structure from which it began. The calculation leaves out thermal and zero-point expansion.", "In our tests on crystals of molecules, so narrow a gap in r²SCAN+rVV10 was typically 25 to 40% narrower than HSE06's, which may itself be too narrow."]}, "run_times": {"this_property": ["Our DFT code, r²SCAN+rVV10 single point with density of states (62 atoms, 48 k-points, 320-point k-mesh for the density of states): 2.7 min on 16 vCPUs (AMD EPYC)."]}}